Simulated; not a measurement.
{"formula": "Sr6Au2N", "space_group": "P2_1/c", "property": "relaxed structure and formation energy", "method": {"name": "r²SCAN", "program": "dft", "known_error": "On alloys and other crystals with few anions or none in our tests, it missed measured formation enthalpies by 0.05 eV per atom and volumes by 1.5% on average. Its competing phases and elements may have used any of our builds. Put on one zero, their energies agreed within 0.13 meV per atom in nine of ten, but about one magnetic run in fifty ended in another state."}, "notes": ["A learned potential took the relaxation's first steps, and DFT finished it. No distortion of lower symmetry was looked for, except any that an order of spins or orbitals brings, so the crystal may be unstable against one.", "The values with spin–orbit coupling rest on a further run, with no atom moved. All the others leave it out.", "The hull is built from a list of measured and predicted phases of these elements, in the same method. Most of those were relaxed by a learned potential and then loosely by DFT, which in a few left the potential's cell as it was.", "In our tests the cohesive energies of 22 transition metals missed by 0.4 eV per atom on average, and a compound carries its elements' errors in proportion.", "The states at the Fermi level are averaged over about 0.1 eV.", "A label such as Sr1 counts that element's sites, in the structure's order.", "The formation energy is relative to fcc Sr (ferromagnetic in r²SCAN, unlike the real metal; the moments lower that metal by about 8 meV per Sr atom), fcc Au and N₂ molecules.", "Our list of phases has no other structure of this formula, so none was compared."], "structure": {"cell": {"a": 7.289, "b": 8.057, "c": 12.506, "beta": 124.14}, "sites": [["Sr", "4e", 0.1138, 0.0351, 0.2342], ["Sr", "4e", 0.2128, 0.7109, 0.0593], ["Sr", "4e", 0.3533, 0.1615, 0.0566], ["Au", "4e", 0.2907, 0.1017, 0.7528], ["N", "2a", 0, 0, 0]], "relaxed_in": "r²SCAN", "before_relaxation": {"source": "a calculated one from the Alexandria database", "space_group": "P2_1/c", "cell": {"a": 7.309, "b": 8.11, "c": 12.552, "beta": 123.91}, "sites": [["Sr", "4e", 0.1147, 0.0328, 0.2349], ["Sr", "4e", 0.2124, 0.7103, 0.0583], ["Sr", "4e", 0.3538, 0.1625, 0.0559], ["Au", "4e", 0.2914, 0.103, 0.7525], ["N", "2a", 0, 0, 0]]}}, "values": {"formation_energy_eV_per_atom": -0.615, "energy_above_hull_meV_per_atom": 7, "cohesive_energy_eV_per_atom": 3.1, "band_gap_eV": 0.0, "states_at_fermi_level_per_eV_per_atom": 0.55, "unenhanced_sommerfeld_coefficient_mJ_per_K2_per_mol_of_atoms": 1.29, "density_g_per_cm3": 5.1, "volume_Å3_per_atom": 33.77, "magnetic_order": "none", "formation_energy_with_spin_orbit_eV_per_atom": -0.618, "band_gap_with_spin_orbit_eV": 0.0, "states_at_fermi_level_with_spin_orbit_per_eV_per_atom": 0.56, "dimensions_of_bonding": 3, "is_polar": false, "nearest_neighbours_Å": {"Sr–N": 2.57, "Sr–Au": 3.15}, "neighbours": {"Sr1": "1 N at 2.57 Å and 2 Au at 3.15 and 3.24 Å", "Sr2": "1 N at 2.66 Å, 3 Au (1 at 3.31, 1 at 3.37 and 1 at 3.66 Å) and 4 Sr at 3.67 to 3.78 Å", "Sr3": "1 N at 2.60 Å and 3 Au (1 at 3.16, 1 at 3.33 and 1 at 3.60 Å)", "Au": "8 Sr at 3.15 to 3.66 Å", "N": "6 Sr (2 at 2.57, 2 at 2.60 and 2 at 2.66 Å) [NSr₆ octahedron]"}, "shortest_distances_of_other_pairs_Å": {"Sr–Sr": 3.66}, "lowest_mixture_of_other_formulas": [{"formula": "Sr2Au", "space_group": "Pbca", "share_of_atoms": 0.667, "formation_energy_eV_per_atom": -0.59, "structure_is_by_analogy": true}, {"formula": "Sr2N", "space_group": "R-3m", "share_of_atoms": 0.333, "formation_energy_eV_per_atom": -0.683, "structure_is_from": "the Materials Project"}], "energy_above_that_mixture_meV_per_atom": 7}, "notes_on_the_results": {"notes": ["The relaxed crystal is itself among the listed phases, one from Alexandria.", "No moments survive from a start with parallel spins."]}, "run_times": {"relaxation_and_ground_state": ["The learned potential PET-MAD, first guess at the structure, which DFT may not use (18 atoms): 9 s on 4 vCPUs (AMD EPYC).", "r²SCAN single point, 4 runs (18 atoms): from 11 s (60 k-points, light settings) to 23 s (60 k-points, spin-polarised, light settings) on 16 vCPUs (AMD EPYC), summing to 77 s.", "r²SCAN relaxation (18 atoms, 72 k-points, 4 steps): 22 s on 16 vCPUs (AMD EPYC).", "r²SCAN single point with band energies (18 atoms, 72 k-points, bands at 127 k-points): 33 s on 16 vCPUs (AMD EPYC).", "r²SCAN single point with density of states (18 atoms, 36 k-points, 288-point k-mesh for the density of states): 25 s on 16 vCPUs (AMD EPYC).", "r²SCAN+SOC single point with density of states (18 atoms, 36 k-points, 288-point k-mesh for the density of states): 75 s on 16 vCPUs (AMD EPYC).", "Together these used 62 vCPU-minutes."]}}